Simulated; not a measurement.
{"formula": "RbBi2Br7", "space_group": "P-1", "property": "electronic permittivity and Born charges", "method": {"name": "HSE06 perturbation theory, with the ions held, on the structure from r²SCAN+rVV10", "program": "dft", "known_error": "In our tests of HSE06 on 19 crystals without moments, the electronic permittivity was typically 2% from the measured one, and at worst 35% too low."}, "notes": ["The indices and the reflectance, at normal incidence, hold well below the gap and above the vibrations, and the polarisability is by Clausius and Mossotti's relation. A single permittivity is a mean over directions, and the single index and the reflectance follow from the mean electronic permittivity. The principal indices are listed lowest first, and the birefringence is their spread.", "Tensors have x along a and y in the plane of a and b, and a Born tensor is that of the atom at its site's listed position, with a row for each direction of the field. An element's sites are numbered in the structure's order.", "The structure's stability wasn't tested in HSE06.", "The values leave out spin–orbit coupling.", "The remaining notes are on the crystal's structure and ground state.", "Without spin–orbit coupling, the gap in r²SCAN+rVV10 of a compound of Pb, Bi or Po can be far wider than the real one, as it is in PbTe and Bi₂Te₃.", "With spin–orbit coupling a gap in r²SCAN+rVV10 is usually too narrow, so it needn't be nearer the real one than the gap without."], "caution": "Some of these results are doubtful; see the notes after them.", "values": {"electronic_permittivity": 4.22, "refractive_index": 2.05, "principal_refractive_indices": [2.022, 2.05, 2.091], "birefringence": 0.069, "reflectance_below_the_gap": 0.119, "electronic_polarisability_Å3_per_formula_unit": 43.2, "electronic_permittivity_tensor": [[4.14, -0.06, -0.09], [-0.06, 4.21, 0.04], [-0.09, 0.04, 4.31]], "born_charges_e": [{"site": "Rb", "mean": 1.39, "tensor": [[1.33, -0.04, 0.06], [0.12, 1.45, -0.03], [0.01, 0.03, 1.39]]}, {"site": "Bi1", "mean": 4.38, "tensor": [[4.37, -0.58, -0.52], [-0.06, 4.04, -0.15], [0.18, -0.5, 4.72]]}, {"site": "Bi2", "mean": 4.37, "tensor": [[4.0, 0.25, 0.1], [-0.29, 4.49, 0.38], [-0.62, 0.69, 4.61]]}, {"site": "Br1", "mean": -1.63, "tensor": [[-2.2, 0.69, 0.98], [0.68, -0.86, -0.27], [1.06, -0.42, -1.84]]}, {"site": "Br2", "mean": -1.37, "tensor": [[-1.52, 0.37, -0.75], [0.32, -1.75, 0.12], [-0.66, 0.19, -0.84]]}, {"site": "Br3", "mean": -1.22, "tensor": [[-0.51, -0.15, 0.07], [-0.42, -2.46, -0.04], [0.02, 0.1, -0.7]]}, {"site": "Br4", "mean": -1.58, "tensor": [[-1.73, 0.25, -0.03], [0.36, -1.65, -0.91], [0.11, -1.0, -1.36]]}, {"site": "Br5", "mean": -1.16, "tensor": [[-0.65, -0.07, 0.23], [-0.1, -1.22, 0.86], [0.37, 0.81, -1.61]]}, {"site": "Br6", "mean": -1.53, "tensor": [[-1.01, -0.28, 1.2], [-0.24, -0.85, 0.61], [0.92, 0.7, -2.71]]}, {"site": "Br7", "mean": -1.64, "tensor": [[-2.09, -0.44, -1.35], [-0.39, -1.18, -0.57], [-1.4, -0.6, -1.66]]}]}, "structure": {"cell": {"a": 7.459, "b": 9.521, "c": 10.451, "alpha": 75.66, "beta": 84.46, "gamma": 76.63}, "sites": [["Rb", "2i", 0.1072, 0.1397, 0.1963], ["Bi", "2i", 0.1897, 0.292, 0.5663], ["Bi", "2i", 0.3715, 0.643, 0.1224], ["Br", "2i", -0.0057, 0.7809, 0.1599], ["Br", "2i", 0.135, 0.6244, 0.5713], ["Br", "2i", 0.2263, 0.0092, 0.5561], ["Br", "2i", 0.2481, 0.4881, 0.947], ["Br", "2i", 0.382, 0.876, 0.9208], ["Br", "2i", 0.3872, 0.3417, 0.328], ["Br", "2i", 0.4541, 0.7987, 0.2986]], "relaxed_in": "r²SCAN+rVV10", "starting_structure": "a calculated one from the Materials Project"}, "ground_state": {"method": "r²SCAN+rVV10", "program": "dft", "energy_above_hull_meV_per_atom": 6, "magnetic_order": "none"}, "notes_on_the_results": {"notes": ["Those differ slightly, which adds to the error of any difference between the runs, and can by itself fail a check.", "The field's k-mesh was a little too coarse. So HSE06's response is corrected by two thirds of the change that r²SCAN shows from that mesh to a converged one, since HSE06's electronic permittivity changed by about that share in our tests. Uncorrected, the mean electronic permittivity is 4.14."]}, "run_times": {"this_property": ["HSE06 single point (20 atoms, 6 k-points): 31 s on 16 vCPUs (Intel Xeon).", "HSE06 DFPT permittivity and Born charges with their ground state (20 atoms, 6 k-points): 9.2 min on 32 vCPUs (Intel Xeon).", "r²SCAN DFPT permittivity and Born charges with their ground state (20 atoms, 6 k-points): 94 s on 16 vCPUs (Intel Xeon).", "r²SCAN DFPT permittivity and Born charges with their ground state (20 atoms, 18 k-points, further k-points of its own for the field's response): 46 s on 16 vCPUs (Intel Xeon).", "Together these used 5.7 vCPU-hours."]}}